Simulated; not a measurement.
{"formula": "Ag2SnF6", "space_group": "P2_1/c", "property": "band gap", "method": {"name": "HSE06, without phonons or spin–orbit coupling, but for the values that name the coupling", "program": "dft", "known_error": "In our tests on 80 compounds of Cu or Ag, HSE06 missed the measured gap by 0.35 eV on average, and was usually too narrow."}, "notes": ["The change that spin–orbit coupling makes to the gap is from HSE06 made self-consistent with it.", "Coordinates of k are in the reciprocal axes of the conventional cell."], "structure": {"cell": {"a": 5.935, "b": 5.987, "c": 9.615, "beta": 119.24}, "sites": [["Ag", "4e", 0.3228, 0.0716, 0.7737], ["Sn", "2a", 0, 0, 0], ["F", "4e", 0.0396, 0.0976, 0.2067], ["F", "4e", 0.2439, 0.7498, 0.6053], ["F", "4e", 0.3043, 0.1837, 0.0414]], "relaxed_in": "r²SCAN", "starting_structure": "a calculated one from the Alexandria database"}, "values": {"band_gap_eV": 3.54, "gap_type": "indirect", "valence_top_at": "zone-boundary point k = (0.5, 0, 0)", "conduction_bottom_at": "Γ", "least_direct_gap_eV": 3.62, "least_direct_gap_at": "Γ", "band_gap_with_spin_orbit_eV": 3.46, "least_direct_gap_with_spin_orbit_eV": 3.54}, "ground_state": {"method": "r²SCAN", "program": "dft", "energy_above_hull_meV_per_atom": 23, "band_gap_eV": 2.04, "band_gap_with_spin_orbit_eV": 1.95, "magnetic_order": "none"}, "notes_on_the_results": {"notes": ["The remaining notes are on the crystal's structure and ground state.", "The crystal lies 23 meV per atom above another structure of this formula, one from our own calculations in space group C2/m."]}, "run_times": {"this_property": ["HSE06 single point with band energies, 2 runs (18 atoms): 10 s (12 k-points, bands at 1 k-point) and 26 s (36 k-points, bands at 6 k-points) on 16 vCPUs (AMD EPYC).", "HSE06+SOC single point with band energies (18 atoms, 12 k-points, bands at 1 k-point): 38 s on 32 vCPUs (AMD EPYC).", "Together these used 30 vCPU-minutes."]}}